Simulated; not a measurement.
{"formula": "LaPt4Ge12", "space_group": "Im-3", "property": "surface energy and work function", "of": {"face": "(1 1 0)", "terminations": ["half a plane of Ge, with 2 Ge at 0.92 Å beneath it as cut", "half a plane of Ge, with 2 Ge at 0.33 Å beneath it as cut"]}, "method": {"name": "r²SCAN on a slab", "program": "dft", "known_error": "In our r²SCAN tests, work functions were 0.2 eV too low on average and up to 0.7 (37 faces of 16 crystals), and five elements' mean surface energies within 21% of measurement; compounds' are untested."}, "notes": ["The surface stress is rough: in our test on one face of a metal, it went from 0.8 to 1.9 N/m with the mesh and the thickness.", "The cut leaves half of one plane on each side, and a face that ends in a whole plane can have very different values.", "The slab's two sides differ, so its energy and stress are their means, and any pair of numbers is in the order of the terminations.", "The slab is bare and stoichiometric. A learned potential (PET-OMat) chose its cut and starting positions, from which r²SCAN relaxed it, with its middle held. A reconstruction may have been missed, and no other thickness was tried.", "The values leave out spin–orbit coupling."], "values": {"mean_surface_energy_J_per_m2": 1.09, "work_function_eV": [4.55, 4.34], "mean_tensile_surface_stress_averaged_over_directions_N_per_m": 0.0, "outer_atoms_move_out_from_slab_middle_A": [{"Ge": -0.39}, {"Ge": -0.34}]}, "structure": {"cell": {"a": 8.659}, "sites": [["La", "2a", 0, 0, 0], ["Pt", "8c", 0.25, 0.25, 0.25], ["Ge", "24g", 0, 0.1508, 0.3554]], "relaxed_in": "r²SCAN", "starting_structure": "a calculated one from the Materials Project", "slab": {"atoms": 68, "thickness_A": 12.2, "surface_cell": {"a": 7.5, "b": 14.36, "gamma": 100.0}}}, "ground_state": {"method": "r²SCAN", "program": "dft", "energy_above_hull_meV_per_atom": 10, "magnetic_order": "none"}, "notes_on_the_results": {"notes": ["Relaxing forms new Ge–Ge bonds of 2.50 Å in place of severed ones.", "The cut breaks 9.4 Pt–Ge (2.50 Å), 6.6 La–Ge (3.34 Å) and 1.9 Ge–Ge (2.50 to 2.61 Å) bonds per nm², for the two new faces together.", "Another cut of this face gives 1.07 J/m², as the mean of its two sides."]}, "run_times": {"this_property": ["The learned potential PET-OMat, first guess at the structure, which DFT may not use (17 atoms): 8 s on 4 vCPUs (AMD EPYC).", "The learned potential PET-OMat, screening and relaxations of candidate slabs, 3 runs (at most 112 atoms): from 2.0 min (1 face) to 6.5 min (7 faces) on 16 vCPUs, summing to 13 min.", "r²SCAN relaxation in a fixed cell, 6 runs (cell with vacuum): from 40 s (34 atoms, 25 k-points, 5 steps) to 6.1 min (68 atoms, 15 k-points, 10 steps) on 16 vCPUs (AMD EPYC), summing to 18 min.", "r²SCAN single point, 10 runs: from 54 s (34 atoms, 64 k-points, cell with vacuum) to 3.1 min (68 atoms, 32 k-points, cell with vacuum) on 16 vCPUs (AMD EPYC), summing to 18 min.", "Together these used 13 vCPU-hours.", "These runs were for 6 cuts of its faces together."]}}